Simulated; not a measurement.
{"formula": "GdScO3", "space_group": "Pnma", "property": "surface energy and band edges", "of": {"face": "(0 0 1)", "termination": "2 O, with O at 0.39 Å beneath it as cut"}, "method": {"name": "r²SCAN on a slab, with HSE06 for the band edges that are marked so", "program": "dft", "known_error": "Magnets with a gap are untested, and on ten faces of other crystals ionisation energies were on average 0.8 eV too low in r²SCAN and 0.4 eV off in HSE06, and up to 1.7 and 1.1 too low."}, "notes": ["The slab was started in the crystal's magnetic order, and no other was tried at the face.", "The band edges are the crystal's own, and leave out the face's states in the gap.", "The moments are sizes, for each element's outermost atoms, however deep those lie. Each is within a sphere whose radius is about 0.4 of its atom's shortest bond, so a change in that bond at the face changes the value by that alone.", "The cut breaks 13.1 Gd–O (2.26 to 2.58 Å) and 8.8 Sc–O (2.09 Å) bonds per nm², for the two new faces together.", "The slab's atoms weren't shaken in DFT, so any distortion that orders the orbitals at the face may have been missed. In our tests with a U on six faces whose ions have a choice of orbitals, shaking lowered two surface energies, by 12 and 23%.", "The slab is bare and stoichiometric. A learned potential (PET-OMat, with Tb for Gd) chose its cut and starting positions, from which r²SCAN relaxed it, with its middle held. A reconstruction may have been missed.", "The remaining notes are on the crystal's structure and ground state.", "The gap in r²SCAN is typically 20 to 30% too narrow, by our tests.", "r²SCAN can choose the wrong magnetic order, or give one to a crystal that really has none."], "caution": "The crystal's structure or ground state is in some doubt; see the notes after the results.", "values": {"surface_energy_J_per_m2": 1.52, "ionisation_energy_eV": 6.01, "electron_affinity_eV": 1.39, "ionisation_energy_hse06_eV": 6.65, "electron_affinity_hse06_eV": 0.46, "gap_at_face_eV": 3.91, "filled_surface_states_above_valence_top_eV": 0.26, "empty_surface_states_below_conduction_bottom_eV": 0.46, "tensile_surface_stress_averaged_over_directions_N_per_m": 1.7, "outer_atoms_move_out_from_slab_middle_A": {"O": -0.27}, "moment_within_spheres_of_topmost_atoms_μB": {"Gd": 6.82}, "their_moment_within_spheres_in_the_crystal_μB": {"Gd": 6.85}}, "structure": {"cell": {"a": 5.749, "b": 7.945, "c": 5.479}, "sites": [["Gd", "4c", 0.0605, 0.25, 0.4819], ["Sc", "4a", 0, 0, 0], ["O", "4c", 0.4497, 0.25, 0.6222], ["O", "8d", 0.1955, 0.5639, 0.6931]], "relaxed_in": "r²SCAN", "starting_structure": "a measured one from the Crystallography Open Database", "slab": {"atoms": 60, "thickness_A": 16.4, "surface_cell": {"a": 5.75, "b": 7.95, "gamma": 90.0}}}, "ground_state": {"method": "r²SCAN", "program": "dft", "energy_above_hull_meV_per_atom": 0, "magnetic_order": "antiferromagnetic"}, "notes_on_the_results": {"notes": ["The remaining notes are on the crystal's structure and ground state.", "Learned potentials relaxed some other structures of this formula and put them higher, and DFT didn't calculate them, so one may still be lower."]}, "run_times": {"this_property": ["The learned potential PET-OMat, first guess at the structure, which DFT may not use (20 atoms): 11 s on 4 vCPUs (AMD EPYC).", "The learned potential PET-OMat, screening and relaxations of candidate slabs, 4 runs: from 89 s (at most 96 atoms, 1 face) to 4.1 min (at most 200 atoms, 2 faces) on 16 vCPUs (AMD EPYC), summing to 11 min.", "r²SCAN relaxation in a fixed cell, 6 runs (spin-polarised, cell with vacuum): from 2.5 min (40 atoms, 9 k-points, 6 steps) to 1.7 h (120 atoms, 6 k-points, 7 steps) on 16 vCPUs, summing to 2.7 h.", "r²SCAN single point, 8 runs (spin-polarised, cell with vacuum): from 52 s (40 atoms, 6 k-points) to 24 min (120 atoms, 6 k-points) on 16 vCPUs, summing to 44 min.", "r²SCAN single point, 4 runs (spin-polarised): from 46 s (20 atoms, 60 k-points) to 3.0 min (40 atoms, 6 k-points, cell with vacuum) on 4 vCPUs (AMD EPYC), summing to 5.6 min.", "r²SCAN single point with band energies, 3 runs (spin-polarised, cell with vacuum): from 9.5 min (60 atoms, 12 k-points, bands at 22 k-points) to 67 min (120 atoms, 6 k-points, bands at 17 k-points) on 16 vCPUs, summing to 92 min.", "r²SCAN single point with band energies, 2 runs (20 atoms, bands at 1 k-point, spin-polarised): 26 s (24 k-points) and 36 s (36 k-points) on 4 vCPUs (AMD EPYC).", "HSE06 single point with band energies (20 atoms, 24 k-points, bands at 2 k-points, spin-polarised): 4.3 min on 16 vCPUs (AMD EPYC).", "HSE06 single point, unfinished (80 atoms, 4 k-points, spin-polarised, cell with vacuum): 5.0 h on 32 vCPUs (AMD EPYC).", "HSE06 single point, 2 runs (40 atoms, 6 k-points, spin-polarised, cell with vacuum): 32 to 41 min each on 16 vCPUs (AMD EPYC).", "Together these used 263 vCPU-hours.", "These runs were for 3 cuts of its faces together."]}}